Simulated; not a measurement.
{"formula": "Rb2ZrO3", "space_group": "Cmcm", "property": "refractive index and optical absorption", "method": {"name": "r²SCAN by independent particles, moved to HSE06's gap, without excitons, local fields, phonons or spin–orbit coupling", "program": "dft", "known_error": "In our tests on 54 crystals with direct gaps over 1.2 eV, it missed the refractive index measured below the gap by 3% on average, while Abbe numbers were about a quarter too high, and absorption near the edge was often only half the measured."}, "notes": ["The remaining notes are on the crystal's structure and ground state.", "The gap in r²SCAN is typically 20 to 30% too narrow, by our tests."], "structure": {"cell": {"a": 10.765, "b": 7.401, "c": 5.895}, "sites": [["Rb", "8g", 0.1629, 0.1425, 0.25], ["Zr", "4c", 0, 0.5876, 0.25], ["O", "4c", 0, 0.8456, 0.25], ["O", "8e", 0.3754, 0, 0]], "relaxed_in": "r²SCAN", "starting_structure": "a calculated one from the Open Quantum Materials Database"}, "values": {"refractive_index_at_long_wavelengths": 1.76, "electronic_permittivity": 3.1, "refractive_index_at_589_nm": 1.79, "refractive_index_at_589_nm_by_polarisation": {"along a": 1.76, "along b": 1.82, "along c": 1.78}, "birefringence_at_long_wavelengths": 0.057, "birefringence_at_589_nm": 0.06, "abbe_number": 41, "onset_of_direct_absorption_at_1_per_μm_eV": 5.58, "onset_above_band_gap_eV": 0.49, "onset_of_direct_absorption_at_10_per_μm_eV": 6.08, "direct_absorption_at_589_nm_per_μm": 0, "efficiency_of_an_ideal_solar_cell_0.5_μm_thick_by_direct_absorption_percent": 0.0}, "ground_state": {"method": "r²SCAN", "program": "dft", "energy_above_hull_meV_per_atom": 0, "magnetic_order": "none"}, "notes_on_the_results": {"notes": ["Every transition is moved up by 0.84 eV, which makes the least direct gap 5.13 eV, as in HSE06. The band gap in HSE06 is 5.09 eV, and without phonons nothing is absorbed between the two.", "The transition across r²SCAN's least direct gap, at Γ, is weak: its Kane energy 2|p|²/m is 0.03 eV, as a mean over polarisations (0.00 along a, 0.00 along b and 0.08 along c). The first transition at that point whose mean Kane energy is 1 eV or more lies 1.11 eV higher.", "Direct absorption that is under 1 per μm, but can still matter in a thick piece, begins at the least direct gap of 5.13 eV.", "Some polarisation reaches 1 per μm at 5.55 eV, and at 6.26 eV all of them do, a spread of 0.71 eV. By axis, it is first reached at 5.58 eV along a, 6.26 eV along b and 5.55 eV along c.", "Up to 12 eV, the mean ε₂, smoothed by 0.1 eV, has a peak of 5.3 at 8.3 eV.", "The onsets share the error of HSE06's gap. In our tests on crystals other than halides to which it gave 4 to 6 eV, HSE06 missed 14 measured band gaps by 0.4 eV on average, nearly always too narrow, and 28 edges of absorption by as much, either way."]}, "run_times": {"this_property": ["HSE06 single point with band energies (12 atoms, 36 k-points, bands at 4 k-points): 13 s on 16 vCPUs (AMD EPYC).", "r²SCAN single point with independent-particle optics (12 atoms, 72 k-points, 36-point k-mesh for the optics, 104 bands, k·p interpolation between the k-points): 38 s on 4 vCPUs (AMD EPYC).", "r²SCAN single point with independent-particle optics (12 atoms, 72 k-points, 1 k-point for the optics, 35 empty bands): 12 s on 4 vCPUs (AMD EPYC).", "Together these used 6.8 vCPU-minutes."]}}